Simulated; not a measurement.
{"subject": "A step of wet etching: the Si–Si bond of Si(OH)F–Si on an edge of a ten-atom cage cut from silicon and capped with H, as on a (100) face, attacked in water by peracetic acid, as an oxidant, with 3 further water molecules", "context": "The cluster is a free molecule that stands for one site of silicon, with no lattice to hold it. The etchant is met in mixtures of HF, H₂O₂ and acetic acid. Clusters and etchants are crossed systematically, so this needn't be a workable etch, and one step's rate isn't a film's etch rate.", "cluster_smiles": "O[Si:1]1(F)[SiH]2[SiH2][SiH]3[SiH2][SiH]([SiH2]2)[SiH2][SiH:2]1[SiH2]3", "etchant_smiles": "[OH:3][O:4]C(C)=O", "numbered_atoms": "1 is the centre, 2 leaves it, and 3 or an atom like it attacks, and parts from 4. Protons on N, O, S and halogens are free to move, so the names are of the starting forms.", "total_charge": 0, "method": {"search": "A learned potential (OrbMol-v2), with a correction for the solvent that we fitted to DFT, searched at random for the complexes, intermediates and saddles, with protons passing directly or by way of the other molecules. It kept only paths on which the named etchant breaks the named bond, though a water may bind the centre too, and which leave the cluster's other bonds whole. So an attack by another of the molecules, on another bond or on a capping group may be faster. Most of that search ran on a quicker network that we taught to copy the potential, which then refined the lowest. All structures are closed shells, so no path by way of radicals, or of the solid's own electrons and holes, was searched.", "structures_and_vibrations": "B3LYP-D4 in PySCF, in a C-PCM continuum of water with SMD's radii (but at least 2 Å for metals), then converged the lowest candidates, followed each saddle downhill to both its ends by relaxations in short steps, and gave the vibrations, by differences of its forces. Its basis is def2-SVP on H to F, and def2-TZVP on heavier atoms without the main groups' f functions, with diffuse functions on N, chalcogens and halogens. Every structure, vibration and energy here is from DFT or beyond. ", "energies": "Final energies are single points by PySCF, in the def2-TZVPD basis with density fitting, in SMD's continuum of water at 25 °C, with SMD18's radii for Br and I and at least 2 Å for each metal. Elements past Kr have def2's scalar-relativistic core potentials, and there is no other relativity, no spin–orbit coupling and no counterpoise correction. The second continuum is C-PCM, with 1.2 times the van der Waals radii (1.32 Å for H, and at least 2.4 Å for metals) and no surface tensions. The values in a vacuum are on the same structures. There most ions with two or more negative charges don't bind their last electrons, which only the basis holds in. CCSD(T) is a composite estimate of its basis limit in a vacuum, with ωB97M-V's solvation energy added: Hartree–Fock in quadruple zeta, MP2's correlation extrapolated from triple and quadruple zeta (both by PySCF), and Psi4's DLPNO-CCSD(T) less its local MP2 in triple zeta, with its normal cut-offs, but for a tight one on pairs and looser ones on triples. The bases are jun-cc-pV(n+d)Z for H, B to F and Al to Cl, cc-pwCVnZ for the d block, and aug-cc-pwCVnZ less its highest diffuse shell for the heavier p block, with core potentials from Cu on. The d block's outer cores and the heavier p block's d shells are correlated, and other cores are frozen. On 14 small reactions of ours, the local approximation was 0.014 eV (0.6% of their mean size) from canonical CCSD(T) on average, and at most 0.04 eV (3%), and bound every complex a little too weakly.", "charges_and_bond_orders": "Charges, Wiberg's bond orders (both in intrinsic atomic orbitals) and frontier levels are ωB97M-V's in SMD. Atoms are numbered by their lines in that point's own structure, and angles are in degrees.", "free_energies": "A free energy adds to each method's energy the zero-point and thermal terms of a rigid rotor and harmonic oscillator, with Grimme's free-rotor entropy for soft modes, at 1 mol/L. Each state is the lowest arrangement that was found for it, with no symmetry number or entropy of conformers, so values are for one bond. Changes of conformer and of hydrogen bonds, the moves of protons away from an intermediate's centre or within the reactants' and products' complexes, and a metal's uptake of water are all taken to be fast.", "barriers_and_rates": "The barrier is the largest rise in free energy along the path, from the separate reactants, their complex, or any intermediate that is reached before that rise's top. B3LYP-D4, with estimated thermal terms, judges which minima off the path are so reached. But where such a minimum seemed deep enough to raise the barrier, and its way in lay within about 30 kJ/mol of that top, ωB97M-V at 25 °C settles it for all methods. Every method's barrier is along the path that is lowest by ωB97M-V, which needn't be its own lowest. Rates are Eyring's, with no tunnelling or recrossing. The continuum is that of pure water at 25 °C at every temperature, which is a rough stand-in for a hot or concentrated bath, and its own entropy is counted in the energy. Bringing molecules together costs a gas's entropy here, so a barrier from the separate reactants probably grows too fast with temperature, by roughly 15 kJ/mol in 100 K, and these rates give no reliable activation energy."}, "known_errors": "These calculations missed their check against measurements, in every method. On 31 measured rates of molecules in water, ωB97M-V's barriers are 13 kJ/mol (17%) off on average, which is over a hundredfold in rate. It orders 49 of 53 clearly different pairs of molecules' rates rightly, but its differences are about as far off as the measured ones are large. Against 19 etch rates of Si, Ge and their compounds, each taken as one site's barrier, it's 27 kJ/mol (30%) off, and orders only 16 of 21 clear pairs rightly, so it doesn't predict selectivities. Its 22 activation energies are 30 kJ/mol (51%) too low on average. No molecule tested an oxidation, fluoride's attack on Si, or any bond of Si or Ge but Si–O, and nothing tested HfO₂, ZrO₂, a low-k film or any III–V compound but AlN. For Si–Si and Si–H bonds, ωB97M-V's barriers are 4 kJ/mol (5%) off on average against five etch rates of silicon, in baths with no oxidant. In our oxidations by peroxides, ωB97M-V is on average 14 kJ/mol (about 12% of the barrier) above CCSD(T) at 100 highest saddles whose O–O is over 1.7 Å, by up to 49, but on average level with it at 292 shorter ones. So a barrier with a long O–O is probably too high, and its choice between two mechanisms with unlike O–O lengths is unreliable. The products' complex is the lowest oxidised form that was found, which may lie further steps beyond the last saddle. In our own tests, three new searches in place of the one, with an earlier and less thorough way of following them up, moved 102 barriers by 4 kJ/mol (6%) on average, 13 of them by over 10, and by at most 26. Converging and vibrating the structures again in a triple-zeta basis on every atom moved 21 smaller cases' barriers by 1.2 kJ/mol (1.4%) on average, and by at most 4. The forces leave out the grid's response. Adding it, on a finer grid, moved 34 structures' free energies by 0.3 kJ/mol on average (0.4% of a typical barrier), and by at most 3.", "separate_reactants": {"about": "The zero of every level is the cluster alone at 1 mol/L, and the etchant together with its waters at 1 mol/L, each in the continuum.", "cluster": {"centre": "Si2", "centre's_charge": 1.17, "centre's_neighbours": [{"atoms": "Si2–Si11", "group": "SiH(Si)(Si), which leaves", "length_ang": 2.345, "bond_order": 0.93, "charge": -0.03}, {"atoms": "Si2–O1", "group": "OH", "length_ang": 1.651, "bond_order": 0.8, "charge": -0.89, "hydrogen_bonds_accepted": 0, "angle_from_the_leaving_atom": 107}, {"atoms": "Si2–F3", "group": "F", "length_ang": 1.641, "bond_order": 0.6, "charge": -0.59, "hydrogen_bonds_accepted": 0, "angle_from_the_leaving_atom": 108}, {"atoms": "Si2–Si4", "group": "SiH(Si)(Si)", "length_ang": 2.351, "bond_order": 0.92, "charge": -0.05, "angle_from_the_leaving_atom": 113}], "highest_filled_eV": -9.118, "lowest_empty_eV": 0.292}, "etchant_with_its_waters": {"molecules": "C₂H₄O₃ + 3 H₂O", "highest_filled_eV": -11.032}}, "mechanism": "oxidation in several steps", "lowest_path_found": [{"point": "the reactants' complex", "molecules": "Si₁₀H₁₅OF + C₂H₄O₃ + 3 H₂O", "free_energy_at_25_C_kJ_per_mol": {"ωB97M-V": 15.1, "PBE0-D3(BJ)": 13.1, "r²SCAN-D4": 11.6, "LC-ωPBE-D3(BJ)": 15.8, "ωB97M-V in C-PCM": 22.0}, "energy_without_thermal_terms_by_ωB97M-V_kJ_per_mol": -45.4, "centre": "Si2", "centre's_charge": 1.15, "centre's_neighbours": [{"atoms": "Si2–Si11", "group": "SiH(Si)(Si), which leaves", "length_ang": 2.354, "bond_order": 0.92, "charge": -0.05}, {"atoms": "Si2–O1", "group": "OH", "length_ang": 1.643, "bond_order": 0.81, "charge": -0.89, "hydrogen_bonds_accepted": 1, "angle_from_the_leaving_atom": 113}, {"atoms": "Si2–F3", "group": "F", "length_ang": 1.642, "bond_order": 0.59, "charge": -0.58, "hydrogen_bonds_accepted": 0, "angle_from_the_leaving_atom": 108}, {"atoms": "Si2–Si4", "group": "SiH(Si)(Si)", "length_ang": 2.349, "bond_order": 0.93, "charge": -0.03, "angle_from_the_leaving_atom": 113}]}, {"point": "saddle 1", "what": "Between the two ends of its descents, Si2–O13 forms and H40 moves from O13 to O18.", "unstable_mode_per_cm": "257i", "that_mode_mostly_changes": ["O18–H40", "O13–H40"], "free_energy_at_25_C_kJ_per_mol": {"ωB97M-V": 42.0, "PBE0-D3(BJ)": 49.2, "r²SCAN-D4": 38.2, "LC-ωPBE-D3(BJ)": 46.6, "ωB97M-V in C-PCM": 50.3}, "energy_without_thermal_terms_by_ωB97M-V_kJ_per_mol": -18.3, "centre": "Si2", "centre's_charge": 1.15, "centre's_neighbours": [{"atoms": "Si2–Si11", "group": "SiH(Si)(Si), which leaves", "length_ang": 2.36, "bond_order": 0.9, "charge": -0.03}, {"atoms": "Si2–O1", "group": "OH", "length_ang": 1.681, "bond_order": 0.72, "charge": -0.86, "hydrogen_bonds_accepted": 1, "angle_from_the_leaving_atom": 123}, {"atoms": "Si2–F3", "group": "F", "length_ang": 1.695, "bond_order": 0.52, "charge": -0.62, "hydrogen_bonds_accepted": 0, "angle_from_the_leaving_atom": 97}, {"atoms": "Si2–Si4", "group": "SiH(Si)(Si)", "length_ang": 2.352, "bond_order": 0.91, "charge": -0.02, "angle_from_the_leaving_atom": 114}, {"atoms": "Si2–O13", "group": "OH(O)", "length_ang": 2.213, "bond_order": 0.24, "charge": -0.41, "hydrogen_bonds_accepted": 0, "angle_from_the_leaving_atom": 82}], "other_changing_bonds": [{"atoms": "O13–H40", "length_ang": 1.149, "bond_order": 0.48}, {"atoms": "O18–H40", "length_ang": 1.28, "bond_order": 0.36}]}, {"point": "intermediate 1", "what": "an adduct", "molecules": "Si₁₀C₂H₁₈O₄F⁻ + H₃O⁺ + 2 H₂O", "free_energy_at_25_C_kJ_per_mol": {"ωB97M-V": 35.6, "PBE0-D3(BJ)": 41.1, "r²SCAN-D4": 29.5, "LC-ωPBE-D3(BJ)": 39.3, "ωB97M-V in C-PCM": 54.0}, "energy_without_thermal_terms_by_ωB97M-V_kJ_per_mol": -31.5, "centre": "Si2", "centre's_charge": 1.18, "centre's_neighbours": [{"atoms": "Si2–Si11", "group": "SiH(Si)(Si), which leaves", "length_ang": 2.372, "bond_order": 0.86, "charge": -0.04}, {"atoms": "Si2–O1", "group": "OH", "length_ang": 1.701, "bond_order": 0.69, "charge": -0.85, "hydrogen_bonds_accepted": 1, "angle_from_the_leaving_atom": 126}, {"atoms": "Si2–F3", "group": "F", "length_ang": 1.746, "bond_order": 0.45, "charge": -0.65, "hydrogen_bonds_accepted": 0, "angle_from_the_leaving_atom": 92}, {"atoms": "Si2–Si4", "group": "SiH(Si)(Si)", "length_ang": 2.359, "bond_order": 0.89, "charge": -0.03, "angle_from_the_leaving_atom": 113}, {"atoms": "Si2–O13", "group": "O(O)", "length_ang": 1.882, "bond_order": 0.44, "charge": -0.5, "hydrogen_bonds_accepted": 1, "angle_from_the_leaving_atom": 84}], "imaginary_modes_counted_as_real_per_cm": ["16i"]}, {"point": "saddle 2", "what": "Between the two ends of its descents, Si11–O13 forms, Si2–Si11 breaks, O13–O14 breaks and H43 moves from O19 to O20.", "unstable_mode_per_cm": "444i", "that_mode_mostly_changes": ["O13–O14", "Si11–O13"], "free_energy_at_25_C_kJ_per_mol": {"ωB97M-V": 67.7, "PBE0-D3(BJ)": 62.0, "r²SCAN-D4": 29.7, "LC-ωPBE-D3(BJ)": 84.6, "ωB97M-V in C-PCM": 88.3}, "energy_without_thermal_terms_by_ωB97M-V_kJ_per_mol": 7.1, "centre": "Si2", "centre's_charge": 1.25, "centre's_neighbours": [{"atoms": "Si2–Si11", "group": "SiH(Si)(Si), which leaves", "length_ang": 2.432, "bond_order": 0.72, "charge": -0.01}, {"atoms": "Si2–O1", "group": "OH", "length_ang": 1.672, "bond_order": 0.74, "charge": -0.91, "hydrogen_bonds_accepted": 0, "angle_from_the_leaving_atom": 128}, {"atoms": "Si2–F3", "group": "F", "length_ang": 1.717, "bond_order": 0.47, "charge": -0.64, "hydrogen_bonds_accepted": 0, "angle_from_the_leaving_atom": 90}, {"atoms": "Si2–Si4", "group": "SiH(Si)(Si)", "length_ang": 2.358, "bond_order": 0.88, "charge": -0.05, "angle_from_the_leaving_atom": 112}, {"atoms": "Si2–O13", "group": "O(O)", "length_ang": 1.83, "bond_order": 0.5, "charge": -0.52, "hydrogen_bonds_accepted": 1, "angle_from_the_leaving_atom": 74}], "other_changing_bonds": [{"atoms": "Si11–O13", "length_ang": 2.613, "bond_order": 0.12}, {"atoms": "O13–O14", "length_ang": 1.614, "bond_order": 0.76}, {"atoms": "O19–H43", "length_ang": 1.131, "bond_order": 0.49}, {"atoms": "O20–H43", "length_ang": 1.3, "bond_order": 0.34}]}, {"point": "the products' complex", "molecules": "Si₁₀H₁₅O₂F + C₂H₄O₂ + 3 H₂O", "free_energy_at_25_C_kJ_per_mol": {"ωB97M-V": -505.5, "PBE0-D3(BJ)": -484.9, "r²SCAN-D4": -494.2, "LC-ωPBE-D3(BJ)": -496.9, "ωB97M-V in C-PCM": -504.4}, "energy_without_thermal_terms_by_ωB97M-V_kJ_per_mol": -569.4, "centre": "Si2", "centre's_charge": 1.6, "centre's_neighbours": [{"atoms": "Si2–Si11", "group": "SiH(O)(Si)(Si), which leaves", "length_ang": 3.188, "bond_order": 0, "charge": 0.67}, {"atoms": "Si2–O1", "group": "OH", "length_ang": 1.627, "bond_order": 0.79, "charge": -0.89, "hydrogen_bonds_accepted": 1}, {"atoms": "Si2–F3", "group": "F", "length_ang": 1.621, "bond_order": 0.62, "charge": -0.58, "hydrogen_bonds_accepted": 0}, {"atoms": "Si2–Si4", "group": "SiH(Si)(Si)", "length_ang": 2.333, "bond_order": 0.89, "charge": -0.07}, {"atoms": "Si2–O13", "group": "O(Si)", "length_ang": 1.633, "bond_order": 0.73, "charge": -1.0, "hydrogen_bonds_accepted": 1}]}], "barrier": {"at_25_C_kJ_per_mol": {"ωB97M-V": 67.7, "PBE0-D3(BJ)": 62.0, "r²SCAN-D4": 38.2, "LC-ωPBE-D3(BJ)": 84.6, "ωB97M-V in C-PCM": 88.3}, "range_over_the_methods_kJ_per_mol": 50.1, "that_range_as_percent_of_ωB97M-V's_barrier": 74, "by_ωB97M-V_it_runs": "from the separate reactants to saddle 2", "its_parts_by_ωB97M-V_kJ_per_mol": {"energy_in_a_vacuum": 64.1, "the_continuum": -57.0, "zero_point_energy": 0.2, "thermal_enthalpy": -1.9, "minus_T_times_entropy": 62.3}, "the_same_rise_by_the_structures'_B3LYP-D4_kJ_per_mol": 62.9}, "rates": [{"celsius": 25, "barrier_by_ωB97M-V_kJ_per_mol": 67.7, "log10_of_the_rate_per_second_with_1_mol_per_L_of_etchant": {"ωB97M-V": 0.9, "PBE0-D3(BJ)": 1.9, "r²SCAN-D4": 6.1, "LC-ωPBE-D3(BJ)": -2.0, "ωB97M-V in C-PCM": -2.7}, "log10_of_the_dilute_rate_constant_from_the_separate_reactants_by_ωB97M-V_L_per_mol_s": 0.9}, {"celsius": 80, "barrier_by_ωB97M-V_kJ_per_mol": 79.4, "log10_of_the_rate_per_second_with_1_mol_per_L_of_etchant": {"ωB97M-V": 1.1, "PBE0-D3(BJ)": 2.0, "r²SCAN-D4": 5.5, "LC-ωPBE-D3(BJ)": -1.4, "ωB97M-V in C-PCM": -1.9}}], "net_reaction": {"about": "That bond's reaction with the neutral reagent, between separate molecules in the continuum with no explicit water, each at 1 mol/L but for water, which is pure. The path's own products may differ from these, as by taking up water. Against eight measured equilibria, ωB97M-V's net reactions are 28 kJ/mol (109%) too favourable for the four in which HF replaces a borate's OH, and 6 (47%) off on average for the rest.", "smiles": "CC(=O)OO + O[Si]1(F)[SiH]2[SiH2][SiH]3[SiH2][SiH]([SiH2]2)[SiH2][SiH]1[SiH2]3 >> CC(=O)O + O[Si]1(F)O[SiH]2[SiH2][SiH]3[SiH2][SiH]([SiH2]2)[SiH2][SiH]1[SiH2]3", "free_energy_at_25_C_kJ_per_mol": {"ωB97M-V": -520.3, "PBE0-D3(BJ)": -492.8, "r²SCAN-D4": -502.1, "LC-ωPBE-D3(BJ)": -510.2, "CCSD(T)": -524.7, "ωB97M-V in C-PCM": -520.4}, "energy_without_thermal_terms_by_ωB97M-V_kJ_per_mol": -526.9}, "starts_in_the_search": 8139, "series": ["A bond on an edge of a ten-atom cage cut from silicon and capped with H, as on a (100) face, in which what changes is the centre's groups", "Si(OH)F–Si on an edge of a ten-atom cage cut from silicon and capped with H, as on a (100) face with each etchant"], "structures_ang": {"the separate cluster": ["O 1.305 3.374 -0.833", "Si 0.378 2.084 -1.282", "F -0.307 2.451 -2.728", "Si 1.627 0.115 -1.586", "Si 2.592 -0.420 0.487", "Si 0.909 -0.690 2.102", "Si -0.546 -2.404 1.425", "Si -1.532 -1.852 -0.633", "Si 0.149 -1.584 -2.251", "Si -2.754 0.138 -0.391", "Si -1.330 1.868 0.309", "Si -0.308 1.303 2.346", "H 2.168 3.522 -1.252", "H 2.679 0.344 -2.618", "H 3.526 0.664 0.897", "H 3.372 -1.682 0.364", "H 1.534 -1.048 3.409", "H 0.208 -3.681 1.294", "H -1.606 -2.597 2.453", "H -2.453 -2.946 -1.059", "H -0.456 -1.234 -3.565", "H 0.896 -2.862 -2.410", "H -3.392 0.508 -1.685", "H -3.831 -0.058 0.618", "H -2.070 3.157 0.424", "H -1.351 1.124 3.393", "H 0.595 2.406 2.774"], "the reactants' complex": ["O -1.268 0.687 1.832", "Si -0.757 0.534 0.278", "F -0.049 1.962 -0.113", "Si -2.588 0.307 -1.176", "Si -3.597 -1.770 -0.756", "Si -2.033 -3.491 -1.077", "Si -1.224 -3.409 -3.280", "Si -0.192 -1.339 -3.685", "Si -1.769 0.373 -3.375", "Si 1.609 -1.066 -2.203", "Si 0.843 -1.171 0.011", "Si -0.234 -3.219 0.405", "O 1.647 3.456 2.825", "O 1.838 3.785 1.446", "C 2.515 2.834 0.769", "C 2.761 3.265 -0.644", "O 2.893 1.794 1.267", "O 2.477 0.526 3.719", "O -0.963 3.230 2.886", "O -0.002 -0.554 3.727", "H -0.779 0.188 2.567", "H -3.553 1.420 -0.939", "H -4.749 -1.962 -1.681", "H -4.115 -1.806 0.639", "H -2.686 -4.808 -0.829", "H -0.245 -4.511 -3.495", "H -2.350 -3.603 -4.236", "H 0.312 -1.298 -5.088", "H -1.143 1.698 -3.636", "H -2.890 0.195 -4.339", "H 2.268 0.249 -2.439", "H 2.617 -2.136 -2.443", "H 1.967 -0.996 0.970", "H 0.736 -4.335 0.222", "H -0.717 -3.257 1.814", "H 0.637 3.370 2.870", "H 2.100 4.088 -0.943", "H 2.622 2.398 -1.304", "H 3.809 3.596 -0.720", "H 3.169 -0.151 3.667", "H 2.585 1.060 2.900", "H -1.328 3.250 3.784", "H -1.172 2.333 2.537", "H 0.932 -0.212 3.724", "H 0.067 -1.503 3.539"], "saddle 1": ["O -1.031 -0.963 2.628", "Si -1.395 -0.712 1.007", "F -2.973 -1.322 1.114", "Si -1.979 1.433 0.237", "Si -0.373 2.407 -1.164", "Si 0.251 0.900 -2.851", "Si -1.662 0.524 -4.162", "Si -3.350 -0.427 -2.834", "Si -3.877 1.075 -1.103", "Si -2.551 -2.492 -2.045", "Si -0.651 -2.159 -0.703", "Si 0.997 -1.181 -2.060", "O 0.722 -0.065 0.944", "O 0.970 0.980 1.898", "C 2.106 1.671 1.653", "C 2.233 2.813 2.613", "O 2.882 1.390 0.764", "O 2.195 -1.872 1.621", "O 1.136 -1.890 4.067", "O 4.635 -0.813 1.258", "H -1.794 -1.281 3.138", "H -2.318 2.348 1.366", "H -0.994 3.587 -1.833", "H 0.805 2.911 -0.415", "H 1.313 1.517 -3.700", "H -1.337 -0.390 -5.293", "H -2.136 1.812 -4.743", "H -4.562 -0.660 -3.674", "H -5.016 0.553 -0.299", "H -4.320 2.354 -1.729", "H -3.611 -3.210 -1.287", "H -2.200 -3.331 -3.228", "H -0.181 -3.463 -0.152", "H 1.209 -2.055 -3.251", "H 2.304 -1.061 -1.365", "H 0.346 -1.500 3.624", "H 1.982 3.736 2.064", "H 1.557 2.710 3.471", "H 3.278 2.882 2.947", "H 1.436 -0.910 1.255", "H 1.994 -1.961 2.592", "H 4.255 0.039 0.966", "H 1.469 -1.193 4.652", "H 3.140 -1.571 1.529", "H 5.098 -1.162 0.480"], "intermediate 1": ["O 1.185 1.514 -2.340", "Si 0.970 0.223 -1.253", "F 1.833 -0.842 -2.335", "Si 2.493 -0.151 0.508", "Si 3.319 -2.331 0.237", "Si 1.535 -3.863 0.213", "Si 0.427 -3.740 2.280", "Si -0.416 -1.570 2.595", "Si 1.431 -0.118 2.599", "Si -1.974 -1.154 0.885", "Si -0.897 -1.238 -1.196", "Si -0.050 -3.410 -1.462", "O -0.134 1.345 -0.221", "O 0.592 2.522 0.239", "C -0.022 3.144 1.264", "C 0.814 4.290 1.754", "O -1.093 2.798 1.718", "O -2.208 2.448 -1.341", "O -4.279 0.928 -1.575", "O -0.913 2.784 -3.489", "H 1.801 1.289 -3.054", "H 3.638 0.809 0.516", "H 4.119 -2.462 -1.013", "H 4.216 -2.710 1.368", "H 2.066 -5.247 0.028", "H -0.685 -4.733 2.317", "H 1.368 -4.083 3.384", "H -1.102 -1.505 3.921", "H 1.023 1.252 3.007", "H 2.372 -0.610 3.648", "H -3.014 -2.222 0.973", "H -2.667 0.142 1.105", "H -1.881 -0.951 -2.285", "H -1.145 -4.417 -1.330", "H 0.549 -3.593 -2.813", "H -1.467 1.972 -0.835", "H 1.271 3.985 2.710", "H 0.159 5.152 1.945", "H 1.607 4.558 1.046", "H -1.798 2.610 -2.279", "H -3.011 1.821 -1.426", "H -4.669 0.741 -0.705", "H -4.034 0.057 -1.929", "H -0.105 2.316 -3.144", "H -1.223 2.251 -4.237"], "saddle 2": ["O -3.040 1.221 -0.921", "Si -1.675 0.288 -1.171", "F -2.201 -0.087 -2.762", "Si -1.621 -1.962 -0.468", "Si -1.316 -3.248 -2.408", "Si 0.661 -2.573 -3.487", "Si 2.463 -3.018 -2.048", "Si 2.216 -1.766 -0.076", "Si 0.203 -2.441 0.927", "Si 2.297 0.505 -0.672", "Si 0.475 1.011 -2.050", "Si 0.724 -0.280 -4.001", "O -0.754 0.970 0.256", "O -1.268 0.670 1.757", "C -2.183 1.501 2.237", "C -2.403 1.285 3.710", "O -2.760 2.351 1.572", "O 1.147 0.768 3.309", "O 0.010 3.440 0.654", "O 1.417 3.309 2.632", "H -3.006 1.748 -0.096", "H -2.885 -2.383 0.211", "H -1.174 -4.698 -2.083", "H -2.475 -3.120 -3.334", "H 0.841 -3.357 -4.746", "H 2.508 -4.472 -1.724", "H 3.748 -2.668 -2.718", "H 3.352 -2.073 0.844", "H 0.060 -1.834 2.277", "H 0.296 -3.917 1.127", "H 3.580 0.716 -1.407", "H 2.339 1.371 0.535", "H 0.472 2.460 -2.408", "H 2.059 -0.002 -4.609", "H -0.301 0.069 -5.022", "H -0.308 2.499 0.455", "H -3.443 1.532 3.962", "H -1.732 1.976 4.247", "H -2.159 0.259 4.013", "H 0.360 0.541 2.777", "H 1.858 0.211 2.954", "H -0.786 3.959 0.867", "H 0.670 3.396 1.572", "H 1.393 2.345 2.920", "H 2.340 3.501 2.396"], "the products' complex": ["O 0.553 1.620 -1.902", "Si 0.726 0.035 -1.579", "F 1.057 -0.615 -3.027", "Si 2.441 -0.476 -0.081", "Si 3.137 -2.687 -0.444", "Si 1.468 -4.209 0.187", "Si 1.019 -3.911 2.472", "Si 0.165 -1.755 2.844", "Si 1.731 -0.155 2.134", "Si -1.899 -1.587 1.738", "Si -1.599 -1.897 -0.569", "Si -0.504 -3.921 -1.058", "O -0.714 -0.584 -1.122", "O -1.414 2.781 1.263", "C -0.251 3.372 1.119", "C 0.220 4.108 2.338", "O 0.396 3.347 0.067", "O -2.767 3.443 -2.822", "O -0.528 2.700 -4.201", "O -2.528 1.687 -0.768", "H 0.414 2.274 -1.156", "H 3.562 0.459 -0.385", "H 3.493 -2.861 -1.879", "H 4.354 -2.945 0.373", "H 1.974 -5.593 -0.049", "H 0.030 -4.925 2.932", "H 2.275 -4.102 3.250", "H -0.054 -1.556 4.306", "H 1.186 1.217 2.300", "H 2.934 -0.277 3.005", "H -2.803 -2.652 2.253", "H -2.532 -0.264 1.988", "H -2.899 -1.848 -1.288", "H -1.453 -5.013 -0.705", "H -0.216 -3.999 -2.517", "H -2.628 2.312 -1.534", "H 1.287 4.348 2.255", "H 0.023 3.516 3.243", "H -0.357 5.045 2.420", "H -1.992 3.228 -3.401", "H -3.549 3.276 -3.370", "H 0.034 3.426 -4.513", "H -0.054 2.322 -3.426", "H -1.778 2.353 0.401", "H -1.962 0.963 -1.089"]}, "run_times": ["search by a learned potential (OrbMol-v2) plus a model of solvation (45 atoms): 1,613 s on 32 vCPUs (Intel Xeon).", "convergence of saddles, with the descents to their ends, by B3LYP-D4 in C-PCM water, in PySCF, 2 runs (45 atoms): 5,765 to 16,286 s each on 32 vCPUs (Intel Xeon).", "relaxation of the lowest candidates by B3LYP-D4 in C-PCM water, in PySCF, 4 runs (45 atoms): 145 to 2,307 s each on 32 vCPUs (AMD EPYC, Intel Xeon).", "vibrations by B3LYP-D4 in C-PCM water, in PySCF, 26 runs (27 to 45 atoms): 934 to 2,962 s each on 32 vCPUs (AMD EPYC, Intel Xeon).", "def2-TZVPD single points in PySCF, in four functionals in SMD water, and in ωB97M-V also in C-PCM and a vacuum, 7 runs (45 atoms): 1,636 to 3,042 s each on 16 vCPUs (AMD EPYC, Intel Xeon).", "search by a learned potential (OrbMol-v2) plus a model of solvation, 3 runs (18 to 28 atoms): 46 to 634 s each on 16 vCPUs (AMD EPYC, Intel Xeon).", "relaxation of the lowest candidates by B3LYP-D4 in C-PCM water, in PySCF, 2 runs (27 to 28 atoms): 264 to 697 s each on 16 vCPUs (AMD EPYC).", "relaxation of the lowest candidates by B3LYP-D4 in C-PCM water, in PySCF, 3 runs (8 to 18 atoms): 30 to 246 s each on 4 vCPUs (AMD EPYC).", "vibrations by B3LYP-D4 in C-PCM water, in PySCF (18 atoms): 214 s on 16 vCPUs (AMD EPYC).", "search by a learned potential (OrbMol-v2) plus a model of solvation, 2 runs (8 to 9 atoms): 22 to 279 s each on 4 vCPUs (AMD EPYC).", "vibrations by B3LYP-D4 in C-PCM water, in PySCF, 2 runs (8 to 9 atoms): 50 to 58 s each on 4 vCPUs (AMD EPYC).", "def2-TZVPD single points in PySCF, in four functionals in SMD water, and in ωB97M-V also in C-PCM and a vacuum, 2 runs (27 to 28 atoms): 542 to 687 s each on 8 vCPUs (AMD EPYC, Intel Xeon).", "def2-TZVPD single points in PySCF, in four functionals in SMD water, and in ωB97M-V also in C-PCM and a vacuum, 3 runs (8 to 18 atoms): 44 to 325 s each on 4 vCPUs (AMD EPYC)."]}